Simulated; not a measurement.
{"formula": "CsCdBr3", "space_group": "P6_3/mmc", "property": "point defect", "of": {"defect": "Cd on Cs's site"}, "method": {"name": "r²SCAN+rVV10 supercell at one k-point, searched from several starting structures in PBEsol, corrected for its size, and set against HSE06's band edges", "program": "VASP 6.6.1, with our DFT code for the band edges and the permittivity, and pydefect 0.10.1 for the correction"}, "notes": ["Charges from +1 to −1 were calculated, in a supercell of 50 atoms whose images lie 10.1 Å apart. There, at one mean-value k-point, away from Γ, VASP relaxed 13 defect structures with PBEsol, and then, with r²SCAN+rVV10, the best at each charge that the defect held. A relaxation stops, often at its first step in the second functional, once it is predicted to gain under 4 meV more in the first or 8 meV in the second, and that gain is counted. One that runs out of steps may have up to 50 meV left. The size correction (after Kumagai and Oba) uses a static permittivity of 6.8 to 10.9 by axis.", "The remaining notes are on the crystal's structure and ground state.", "The gap of a halide in r²SCAN+rVV10 is typically 25 to 35% too narrow, by our tests."], "values": {"host_band_gap_eV": 4.12, "stable_charges": [1, 0, -1], "transition_levels": [{"charges": "+1/0", "above_valence_band_eV": 2.33, "below_conduction_band_eV": 1.79}, {"charges": "0/-1", "above_valence_band_eV": 2.55, "below_conduction_band_eV": 1.57}], "formation_energy_with_fermi_level_at_valence_band_top_eV": {"+1": -0.67, "0": 1.65, "-1": 4.2}, "formation_energy_with_fermi_level_in_mid_gap_eV": 1.39, "growth_for_these_energies": {"favours_the_defect": "most", "chemical_potentials_from_elements_at_0_K_eV": {"Cd": 0.0, "Cs": -2.77}, "in_equilibrium_with": ["elemental Cd", "solid CdBr₂ from the Materials Project"]}, "opposite_growth": {"chemical_potentials_from_elements_at_0_K_eV": {"Cd": -1.21, "Cs": -3.04}, "in_equilibrium_with": ["Br₂ gas at 1000 K and 1 bar", "solid CsBr from the Materials Project"], "adds_to_formation_energy_eV": 0.94}, "unpaired_electrons": {"+1": 0, "0": 1, "-1": 0}, "capture_of_a_carrier": {"charge_before": 0, "captures": "hole", "zero_phonon_line_eV": 2.33, "relaxation_energy_eV": 1.18, "mean_phonon_energy_meV": 12, "huang_rhys_factor": 97.7, "classical_barrier_to_nonradiative_capture_eV": 0.28, "emission_peak_if_radiative_eV": 1.15, "emission_width_at_300_K_eV": 0.59}}, "structure": {"cell": {"a": 7.637, "c": 6.656}, "sites": [["Cs", "2c", "1/3", "2/3", 0.25], ["Cd", "2a", 0, 0, 0], ["Br", "6h", 0.8321, 0.6642, 0.25]], "relaxed_in": "r²SCAN+rVV10", "starting_structure": "a measured one from the Crystallography Open Database"}, "ground_state": {"method": "r²SCAN+rVV10", "program": "our DFT code", "energy_above_hull_meV_per_atom": 0, "magnetic_order": "none"}, "notes_on_the_results": {"notes": ["Aligned by the mean electrostatic potential, HSE06's valence-band top lies 0.41 eV below r²SCAN+rVV10's, and its conduction-band bottom 0.19 eV above r²SCAN+rVV10's, whose gap is 3.51 eV with the supercell's settings. Unless it is said below, a deep level stays put while those edges move, so its depth changes by that edge's shift.", "At a charge of +1, it has 4 Br at 2.68 to 2.71 Å, where Cs had 12 Br at 3.82 to 3.98 Å (of which 8 Br are now 4.44 to 5.59 Å away), and lies 2.2 Å off the site. At a charge of 0, with one unpaired electron and 64% of the atoms' spin on one Cd, it has 5 Br at 3.00 to 4.10 Å, where Cs had 12 Br at 3.82 to 3.98 Å (of which 7 Br are now 4.08 to 5.39 Å away), and lies 1.4 Å off the site. At a charge of −1, it has 12 Br at 3.90 to 4.03 Å and 6 Cd at 4.67 to 4.73 Å, where Cs had 12 Br at 3.82 to 3.98 Å and 6 Cd at 4.71 Å.", "At a charge of 0 the defect can capture a hole from the valence-band top, which frees 2.33 eV. The atoms then move, by 9.9 amu^½ Å in mass-weighted distance, and give 1.18 eV to phonons, so the emission peaks at 1.15 eV. Of that relaxation, 0.28 eV is the correction for the cell's size, mostly for the ions' polarisation beyond it. The motion and its forces are only those within the cell. By the forces that set off that motion, the phonons' mean energy is 12 meV, and so the Huang–Rhys factor is 98. That makes the band 0.28 eV wide at half its height in the cold, and 0.59 eV at 300 K. The two states' parabolas cross 0.28 eV up, which is the classical barrier to capture without light. Any error in HSE06's gap passes into these energies. Stiff modes rule the phonons' mean energy, so the Huang–Rhys factor is a lower bound. The hole is taken from its band's edge, though by this method it first traps itself in this crystal, by 0.40 eV, which would lower the zero-phonon line by as much. In our tests in GaN, this method's emission peaks were 0.15 to 0.9 eV too low.", "Br₂ is taken as no richer than at 1000 K and 1 bar, and all else is at 0 K. With the Fermi level less than 0.67 eV above the valence-band top its energy is below zero, so it would form until it had pushed the Fermi level back.", "The charge 0 is stable by only 0.11 eV, which is within this method's error, so it may not be stable at all. At a charge of +1 it has moved so far that it is really an interstitial beside a vacancy. Only the nearest neighbours are listed, so longer bonds may be left out. HSE06 often makes so wide a gap too narrow, by a few tenths of an eV or, in the widest, by over 2 eV, so levels may lie further from one edge or both than is given, and one just inside the true gap may be missed. The edges' error also passes into the formation energies of charged states, and of those with a shallow or localised carrier.", "The remaining notes are on the crystal's structure and ground state.", "The crystal's relaxation began in space group P6_3mc with 10 atoms in the primitive cell, and ended within 0.03 Å of the higher symmetry of space group P6_3/mmc."], "on_the_method": {"known_error": "This sort of defect wasn't checked systematically, but donors' levels deeper than 0.1 eV were 0.4 eV from measured ones on average, and anion vacancies' 0.6 eV; formation energies were 0.5 eV off for Schottky and Frenkel pairs, nearly all in halides, and a like calculation of neutral oxygen vacancies was 0.8 eV off."}}, "run_times": {"this_property": ["Our DFT code, r²SCAN single point, 2 runs (10 atoms): 8 s (36 k-points) and 14 s (150 k-points) on 4 vCPUs (AMD EPYC).", "Our DFT code, r²SCAN single point with band energies, 2 runs (10 atoms, 36 k-points): 10 s (bands at 8 k-points) and 17 s (bands at 40 k-points) on 4 vCPUs (AMD EPYC).", "Our DFT code, HSE06 single point with band energies (10 atoms, 3×3×3 k-mesh, bands at 1 k-point): 64 s on 16 vCPUs (Intel Xeon).", "Our DFT code, r²SCAN single point with band energies (10 atoms, 80 k-points, bands at 4 k-points): 14 s on 4 vCPUs (Intel Xeon 6975P-C).", "Our DFT code, r²SCAN DFPT Γ-point phonons, permittivity and Born charges with their ground state (10 atoms, 36 k-points, further k-points of its own for the field's response): 2.8 min on 4 vCPUs (Intel Xeon Platinum 8175M).", "pydefect, finite-size charge corrections, 13 runs: 2 to 3 s each on 4 vCPUs (AMD EPYC), summing to 32 s.", "Its runs, timed or not, include those on the perfect crystal, and any on an element, but not those behind its hull of competing phases."]}}